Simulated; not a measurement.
{"formula": "BaCuSeF", "space_group": "P4/nmm", "property": "point defect", "of": {"defect": "Mg on Cu's site"}, "method": {"name": "HSE06 supercell at one k-point, with the atoms held where r²SCAN left them after a search in PBEsol, and corrected for its size", "program": "VASP 6.6.1, with our DFT code for the band gap and the permittivities, and pydefect 0.10.1 for the correction", "known_error": "Twenty donors' levels were 0.13 eV from measured ones on average, but the eight deeper than 0.1 eV were 0.3 off and the worst 1.2."}, "notes": ["Charges from +1 to −1 were calculated, in a supercell of 64 atoms whose images lie 11.9 Å apart. There, at one mean-value k-point, away from Γ, VASP relaxed nine defect structures with PBEsol, and then, with r²SCAN, the best at each charge that the defect held. A relaxation stops, often at its first step in the second functional, once it is predicted to gain under 4 meV more in the first or 8 meV in the second, and that gain is counted. One that runs out of steps may have up to 50 meV left. The size correction (after Kumagai and Oba) uses a static permittivity of 12.3 to 13.3 by axis.", "This Mg has its usual valence at a charge of +1, so at −1 the last electrons may be trapped on the host's atoms beside it, or lie in its own 3s shell. Only the nearest neighbours are listed, so longer bonds may be left out.", "The remaining notes are on the crystal's structure and ground state.", "r²SCAN puts Cu's and Ag's filled d levels too high, so such a compound's gap is typically 0.6 to 1.1 eV too narrow, and can close."], "caution": "Some of these results are doubtful; see the notes after them.", "structure": {"origin_choice": 2, "cell": {"a": 4.221, "c": 9.17}, "sites": [["Ba", "2c", 0.25, 0.25, 0.3288], ["Cu", "2a", 0.75, 0.25, 0], ["Se", "2c", 0.25, 0.25, 0.8483], ["F", "2b", 0.75, 0.25, 0.5]], "relaxed_in": "r²SCAN", "starting_structure": "a calculated one from the Materials Project"}, "values": {"host_band_gap_eV": 2.55, "stable_charges": [1, -1], "further_charges_may_be_stable": true, "transition_levels": [{"charges": "+1/-1", "above_valence_band_eV": 2.44, "below_conduction_band_eV": 0.11}]}, "ground_state": {"method": "r²SCAN", "program": "our DFT code", "energy_above_hull_meV_per_atom": 0, "magnetic_order": "none"}, "notes_on_the_results": {"notes": ["VASP then ran HSE06 on four of the defect's structures and on the perfect cell, with the atoms held. Those are the states that were stable in r²SCAN or might become so, and the hybrid hasn't tested any other charge. The valence-band top is the perfect cell's highest level, moved by r²SCAN's step from its k-point to the true top, and the gap of 2.5 eV is HSE06's by our DFT code.", "As the Fermi level rises through the gap, the defect's charge goes from +1 to −1. (+1/−1) lies 2.44 eV above the valence-band top and 0.11 eV below the conduction-band bottom. It takes more than one electron at once, but there the charge 0 lies 0.07 eV higher by a hydrogen-like estimate, so near that a negative U isn't shown.", "Counting from the valence-band top, the study from r²SCAN's energies, in the same gap, has (+1/−1) at 2.32 eV.", "At a charge of +1, it has 4 Se at 2.54 Å and 4 Cu at 3.06 Å, where Cu had 4 Se at 2.53 Å and 4 Cu at 2.99 Å. At a charge of −1, it has 5 Cu at 2.61 to 3.52 Å, 4 Se at 2.62 to 2.80 Å and 2 Ba at 3.56 to 3.65 Å, where Cu had 4 Se at 2.53 Å, 4 Cu at 2.99 Å and 2 Ba at 3.68 Å, and lies 0.5 Å off the site, and one Cu atom has moved 1.2 Å towards the defect's site.", "At a charge of −1 the extra electrons spread widely from each of the search's usual starting structures that settled in PBEsol, whose conduction band lies too low. So four distorted starting structures were relaxed again at a k-point where that band lies 0.43 eV higher. The lowest structure that kept those electrons localised was relaxed in r²SCAN at the usual k-point, and kept them there too.", "The level (+1/−1) lies so near the conduction-band bottom that the charge −1 may not be stable. HSE06 often makes so wide a gap too narrow, by a few tenths of an eV or, in the widest, by over 2 eV, so levels may lie further from one edge or both than is given, and one just inside the true gap may be missed."]}, "run_times": {"this_property": ["Our DFT code, r²SCAN single point (8 atoms, 64 k-points): 8 s on 4 vCPUs (AMD EPYC).", "Our DFT code, HSE06 single point (8 atoms, 64 k-points): 27 s on 16 vCPUs (AMD EPYC).", "Our DFT code, r²SCAN single point with band energies (8 atoms, 128 k-points, bands at 4 k-points): 11 s on 4 vCPUs (AMD EPYC).", "Our DFT code, r²SCAN DFPT Γ-point phonons, permittivity and Born charges with their ground state (8 atoms, 100 k-points, further k-points of its own for the field's response): 45 s on 16 vCPUs (AMD EPYC).", "pydefect, finite-size charge corrections, 14 runs: 2 to 4 s each on 4 vCPUs, summing to 37 s.", "Its runs, timed or not, include those on the perfect crystal, and the semilocal search for the defect's structures."]}}